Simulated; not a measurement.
{"formula": "C5H4O3", "space_group": "P2_1/c", "property": "refractive index and optical absorption", "method": {"name": "r²SCAN+rVV10 by independent particles, moved to HSE06's gap, without excitons, local fields, phonons or spin–orbit coupling", "program": "dft", "known_error": "In our tests on three crystals of molecules or rare-gas atoms the refractive index was 6 to 9% too high, partly because their relaxed cells are denser than the measured ones."}, "notes": ["Local fields, which are strong in a molecule or a molecular ion, would lower the index most along its bonds, and can halve the birefringence, though they hardly changed a carbonate's.", "The onsets rest on HSE06's gap, which is too narrow in such crystals, and leave out excitons, which lower a real edge and so take back much of that error, or reverse it. In our two tests, that gap lay 0.3 and 0.4 eV above the measured edge of absorption.", "Coordinates of k are in the reciprocal axes of the conventional cell.", "The remaining notes are on the crystal's structure and ground state.", "In a crystal of molecules, the gap in r²SCAN+rVV10 was typically 35 to 45% narrower than by G₀W₀ in our tests."], "values": {"refractive_index_at_long_wavelengths": 1.71, "electronic_permittivity": 2.94, "refractive_index_at_589_nm": 1.75, "refractive_index_at_589_nm_by_polarisation": {"at 40° from c": 1.48, "at 38° from a": 1.86, "along b": 1.88}, "birefringence_at_long_wavelengths": 0.368, "birefringence_at_589_nm": 0.405, "abbe_number": 27, "onset_of_direct_absorption_at_1_per_μm_eV": 4.64, "onset_above_band_gap_eV": 0.05, "onset_of_direct_absorption_at_10_per_μm_eV": 4.68, "direct_absorption_at_589_nm_per_μm": 0, "efficiency_of_an_ideal_solar_cell_0.5_μm_thick_by_direct_absorption_percent": 0.0}, "structure": {"cell": {"a": 5.001, "b": 5.793, "c": 15.622, "beta": 87.68}, "sites": [["C", "4e", 0.0198, 0.2205, 0.3811], ["C", "4e", 0.0518, 0.5521, 0.622], ["C", "4e", 0.1512, 0.5997, 0.175], ["C", "4e", 0.2267, 0.1223, 0.4327], ["C", "4e", 0.3117, 0.7383, 0.7082], ["H", "4e", 0.0222, 0.6011, 0.4082], ["H", "4e", 0.1481, 0.0828, 0.6888], ["H", "4e", 0.4665, 0.7428, 0.7541], ["H", "4e", 0.4964, 0.697, 0.99], ["O", "4e", 0.2537, 0.5251, 0.6755], ["O", "4e", 0.2687, 0.5881, 0.9349], ["O", "4e", 0.3606, 0.2253, 0.9761]], "relaxed_in": "r²SCAN+rVV10", "starting_structure": "a measured one from the Crystallography Open Database"}, "ground_state": {"method": "r²SCAN+rVV10", "program": "dft", "energy_above_hull_meV_per_atom": 250, "magnetic_order": "none"}, "notes_on_the_results": {"notes": ["Every transition is moved up by 0.86 eV, which makes the least direct gap 4.64 eV, as in HSE06. The band gap in HSE06 is 4.58 eV, and without phonons nothing is absorbed between the two.", "The transition across r²SCAN+rVV10's least direct gap, at the zone-boundary point k = (0.5, 0, 0), is weak: its Kane energy 2|p|²/m is 0.49 eV, as a mean over polarisations. That is summed over the 2 transitions within about 0.03 eV of the lowest. The first transition at that point whose mean Kane energy is 1 eV or more lies 0.31 eV higher. But absorption is strong just above that gap, so the transition across the least direct gap doesn't describe the edge.", "Some polarisation reaches 1 per μm at 4.64 eV, and at 4.77 eV all of them do, a spread of 0.13 eV. The first polarisation lies along b and the last perpendicular to the ab plane, 90° apart.", "Up to 12 eV, the mean ε₂, smoothed by 0.1 eV, has peaks of 2.4 at 5.0 eV, 5.7 at 6.3 eV, 1.3 at 7.7 eV and 1.3 at 9.0 eV.", "The remaining notes are on the crystal's structure and ground state.", "Its volume ends 9% smaller than in the measured structure from which it began. The calculation leaves out thermal and zero-point expansion."]}, "run_times": {"this_property": ["HSE06 single point with band energies (48 atoms, 12 k-points, bands at 7 k-points): 21 s on 16 vCPUs (Intel Xeon).", "r²SCAN+rVV10 single point with independent-particle optics (48 atoms, 40 k-points, 20-point k-mesh for the optics, 197 bands, k·p interpolation between the k-points): 19 s on 16 vCPUs (AMD EPYC).", "r²SCAN+rVV10 single point with independent-particle optics (48 atoms, 40 k-points, 1 k-point for the optics, 72 empty bands): 16 s on 16 vCPUs (AMD EPYC).", "Together these used 15 vCPU-minutes."]}}